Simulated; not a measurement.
{"title": "Self-diffusion of Ti in TiSi, by Ti vacancies", "series": ["Guests in TiSi, on the Ti site"], "method": "Plane-wave PAW DFT in our DFT code, in a neutral periodic cell of the ideal crystal, of fixed size, at 0 K, with no zero-point energy or spin–orbit coupling. The learned potential PET-MAD-S 1.6 proposed starting structures, and gives none of the values. r²SCAN relaxed them with quicker settings: a 2×2×2 k-mesh, a smearing of 0.2 eV, coarser grids, larger cores for a host's late metals, and plane waves that fade out around 390 eV. r²SCAN's energies are single points at those structures, on a 6×6×5 mesh (interpolated from a coarser one) with that cutoff at 390 eV and a search for lower electronic and magnetic states, and are extrapolated from a smearing of 0.1 eV to none. PBEsol, RPBE and optB86b-vdW gave single points on the coarse mesh, with spin only where r²SCAN has moments and with those structures stretched to each one's own lattice, and take r²SCAN's correction for the mesh.", "search": "The potential found 18 forms and tried 62 paths between them. r²SCAN then made 15 relaxations, screened the saddles that could matter by single points, and made 11 climbing-image elastic bands, from bent starts. No saddle's vibrations were calculated. The search allows one vacancy, within 5.8 Å of the guest, and at most one host atom on a wrong site, so it leaves out clusters of vacancies. This is diffusion through the perfect lattice, while in a real film grain boundaries are often much faster.", "definitions": "The guest is one marked atom of the host's. The migration barrier is the highest saddle of the lowest path found on which the guest can travel without end, over the defect's lowest form. The activation energy also has the cost of making the vacancy. A removed host atom goes to a reservoir at either of two limits. Each is where the host meets that pure element (hexagonal close-packed Ti; diamond-cubic Si) or, if that comes first, where the other element's vacancies cost nothing. Each method has its own limits, which are named as in r²SCAN. These are outer bounds, which ignore antisites, the host's other compounds and any that the guest would form. A relaxation volume is by how much the defect would swell the crystal at a fixed shape (which the bulk modulus also assumes), and directions are on the conventional cell's three axes.", "known_errors": "Against measurements, the main method's activation energies with equilibrium vacancies, taken at a pure element's chemical potential or midway between the two and not at these records' narrower limits, were 51% off on average (2.25 eV, and at worst 101% too high, for Mo in MoSi₂) for 10 cases in TiC, ZrC, NbC, NiAl, MoSi₂, TiSi₂, CoSi₂ and TiN, and 9 were too high. That misses our mark for the values. The other functionals erred alike. The cell's size and the search's limits explain a part. The rest, which wasn't tested, is probably that real samples are off stoichiometry, and diffuse by clusters of defects or along boundaries. So diffusion in a real film may be many decades faster. The barrier wasn't checked apart from the other terms. In tests, a final mesh 1.6 times as dense moved 9 barriers by 0.01 eV on average (0.4% of their size, and 0.03 eV at most), and 21 vacancies' formation energies by 0.03 eV on average (1.4% of their size, and 0.13 eV at most). Cells of twice the size moved 14 barriers by 0.09 eV on average (3.0% of their size, and 0.39 eV at most), and 12 vacancies' formation energies by 0.07 eV on average (2.3% of their size, and 0.29 eV at most). VASP in our DFT code's place moved 7 barriers by 0.01 eV on average (0.3% of their size, and 0.02 eV at most), and 4 vacancies' formation energies by 0.01 eV on average (0.3% of their size, and 0.02 eV at most). The search can miss a lower path or form. Of 53 routes that a test searched again, twice as hard and with other potentials, 4 ended with a saddle or a resting form over 0.1 eV lower, and 2 with one that much higher, by up to 23% of the barrier. ", "host": {"name": "TiSi", "structure": "FeB type", "space_group": "Pnma (62)", "r²SCAN lattice constants, Å": [6.507, 3.631, 4.99], "r²SCAN bulk modulus, GPa": 155, "supercell": "96 sites, at least 11.91 Å from their images", "formation energy, eV per atom": {"r²SCAN": -0.81, "PBEsol": -0.85, "RPBE": -0.74, "optB86b-vdW": -0.77}, "r²SCAN mean Bader charges, e": {"Ti": 1.26, "Si": -1.26}, "r²SCAN chemical potentials, in eV from the pure elements'": {"Ti-rich": {"Ti": 0.0, "Si": -1.61}, "Si-rich": {"Ti": -1.61, "Si": 0.0}}}, "values": {"migration barrier, eV": {"r²SCAN": 3.54, "PBEsol": 3.58, "RPBE": 3.3, "optB86b-vdW": 3.46}, "vacancy's formation energy, eV": {"against pure Ti": {"r²SCAN": 3.43, "PBEsol": 3.44, "RPBE": 3.09, "optB86b-vdW": 3.26}, "Ti-rich": {"r²SCAN": 3.43, "PBEsol": 3.44, "RPBE": 3.09, "optB86b-vdW": 3.26}, "Si-rich": {"r²SCAN": 1.82, "PBEsol": 1.74, "RPBE": 1.61, "optB86b-vdW": 1.71}}, "activation energy with equilibrium vacancies, eV": {"Ti-rich": {"r²SCAN": 6.97, "PBEsol": 7.03, "RPBE": 6.39, "optB86b-vdW": 6.72}, "Si-rich": {"r²SCAN": 5.36, "PBEsol": 5.32, "RPBE": 4.91, "optB86b-vdW": 5.18}}, "directions": "That barrier is for travel in all three dimensions.", "agreement": "r²SCAN, PBEsol, RPBE and optB86b-vdW put the migration barrier from 3.30 to 3.58 eV, a spread of 8% of r²SCAN's value."}, "rates": {"about": "Each is log₁₀ of a rate in s⁻¹, as ν exp(−E/kT) with that functional's energy. ν is 5.7 THz, the frequency in a sine-shaped well of the limiting hop's r²SCAN height, length and mass. That leaves out the entropy and the number of equivalent hops, which can add two or more decades, and an error of 0.1 eV is 0.75 decades at 400 °C.", "one vacancy's passages over the highest saddle": {"100 °C": {"r²SCAN": -35.1, "PBEsol": -35.6, "RPBE": -31.8, "optB86b-vdW": -34.0}, "400 °C": {"r²SCAN": -13.8, "PBEsol": -14.1, "RPBE": -11.9, "optB86b-vdW": -13.2}, "800 °C": {"r²SCAN": -3.9, "PBEsol": -4.1, "RPBE": -2.7, "optB86b-vdW": -3.5}}}, "the lowest form, in r²SCAN": {"form": "The guest is on a site of Ti, 0.01 Å from its centre. Empty site: Ti (5.0 Å from the guest).", "guest's nearest atoms' distances, Å": {"Si": [2.56, 2.56, 2.56, 2.58, 2.58, 2.76, 2.78], "Ti": [3.18, 3.18, 3.23, 3.23, 3.24, 3.24]}, "guest's Bader charge, e": 1.25, "guest's Bader volume, Å³": 10.7, "guest's moment, μB": 0.0, "relaxation volume, Å³": -2.0, "atoms around the guest (x y z from it, Å)": "Si -0.86 0.00 -2.41; Si -1.42 -1.79 1.15; Si -1.42 1.79 1.15; Si 1.83 -1.81 0.09; Si 1.83 1.81 0.09; Si 2.40 0.00 -1.36; Si -0.82 0.00 2.65; Ti -2.28 -1.81 -1.27; Ti -2.28 1.81 -1.27; Ti 0.97 -1.81 -2.49; Ti 0.97 1.81 -2.49; Ti 0.98 1.83 2.48; Ti 0.98 -1.83 2.48; Ti -3.25 0.00 1.22; Ti 3.26 0.00 1.23"}, "the highest saddle, in r²SCAN": {"on a hop in which": "an atom of Ti moves 3.29 Å", "that atom's nearest atoms' distances, Å": {"Si": [2.34, 2.4, 2.53, 2.72, 2.83], "Ti": [2.7, 2.76]}, "guest's nearest atoms' distances, Å": {"Si": [2.52, 2.54, 2.57, 2.61, 2.66, 2.69, 2.71], "Ti": [2.7, 3.14, 3.2, 3.22, 3.25]}, "guest's Bader charge, e": 1.2, "guest's Bader volume, Å³": 10.5, "guest's moment, μB": 0.0, "relaxation volume, Å³": 6.6, "atoms around the guest (x y z from it, Å)": "Si 1.74 -1.82 0.03; Si 1.74 1.85 0.04; Si -1.05 0.07 -2.35; Si -1.64 -1.73 1.05; Si -1.33 1.94 1.24; Si 2.30 0.01 -1.40; Ti -2.62 0.61 -0.19; Si -0.98 0.01 2.53; Ti 0.85 -1.80 2.43; Ti 0.84 -1.78 -2.53; Ti 0.91 1.83 2.49; Ti 0.86 1.84 -2.54; Ti 3.13 0.01 1.18; Ti -2.47 -1.87 -1.39"}, "path": {"about": "Energies here are r²SCAN's with the quicker settings, over form A, which is the lowest with the final ones. These hops can be repeated without end, and each round advances the guest by 1.82 Å along [0 1 0] on average.", "forms": {"A": {"energy, eV": 0.0, "form": "The guest is on a site of Ti, 0.01 Å from its centre. Empty site: Ti (5.0 Å from the guest)."}, "B": {"energy, eV": 0.0, "form": "The guest is on a site of Ti, 0.03 Å from its centre. Empty site: Ti (3.2 Å from the guest)."}, "C": {"energy, eV": 0.0, "form": "The guest is on a site of Ti, 0.01 Å from its centre. Empty site: Ti (3.5 Å from the guest)."}}, "hops": [{"from": "B", "to": "C", "in which": "an atom of Ti moves 3.29 Å", "top, eV": 3.53}, {"from": "C", "to": "B", "in which": "an atom of Ti moves 3.29 Å", "top, eV": 3.53}, {"from": "B", "to": "B", "in which": "the guest moves 3.24 Å", "top, eV": 3.04}]}, "run_times": ["r²SCAN relaxation of the perfect supercell, in our DFT code (96 atoms): 67 s on 16 vCPUs (AMD EPYC).", "r²SCAN single points at the full cutoff, on the fine mesh with a search for lower electronic states, and on the coarse mesh, in our DFT code, 10 runs (95 to 96 atoms): 22 to 41 s each on one H100.", "single points in PBEsol, RPBE, optB86b-vdW, in our DFT code, 3 runs (95 to 96 atoms): 13 to 46 s each on one H100.", "relaxations of a reference crystal or molecule in each functional, in our DFT code, 6 runs (2 to 8 atoms): 5 to 53 s each on 8 vCPUs (AMD EPYC).", "a search for forms and paths with the learned potential PET-MAD-S 1.6, which only proposes structures (95 atoms): 519 s on 8 vCPUs (AMD EPYC).", "a stretch of the search for the lowest path, which is many r²SCAN relaxations and elastic bands, in our DFT code (95 atoms): 144 s on one H100.", "a search for single sites' forms with the learned potential PET-MAD-S 1.6, which only proposes structures (95 atoms): 288 s on 4 vCPUs (Intel Xeon).", "r²SCAN relaxations of one site, in our DFT code (95 atoms): 77 s on 8 vCPUs (AMD EPYC)."]}